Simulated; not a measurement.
{"formula": "AgZn2GaO4", "space_group": "I-42m", "property": "large polarons", "method": {"name": "r²SCAN, by Fröhlich's model and Feynman's solution of it, from the band masses, the Born charges and the vibrations at Γ", "program": "dft", "known_error": "In our tests on six simple semiconductors and halides, the electrons' coupling lay within 20% of the value that follows from measurements in five (listed by Devreese, arXiv:cond-mat/0004497) and was half of it in CuCl (whose measured phonon we took from memory), and holes, edges of d or f bands and compounds of Pb, Bi or Po weren't tested."}, "notes": ["Masses are in electron masses, at the polar phonons' energy from each band edge, and α is the Fröhlich coupling. The model leaves out short-range forces, which can trap a carrier whatever its α.", "Here k is in the reciprocal vectors of the cell that is given.", "The remaining notes are on the crystal's structure and ground state.", "r²SCAN puts Cu's and Ag's filled d levels too high, so such a compound's gap is typically 0.8 to 1.5 eV too narrow, and can close."], "caution": "Some of these results are doubtful; see the notes after them.", "values": {"electron_frohlich_coupling": 0.677, "electron_polaron_binding_meV": 41, "electron_polaron_mass_m_e": 0.22, "hole_frohlich_coupling": 2.95, "hole_polaron_binding_meV": 182, "hole_polaron_mass_m_e": 7.2, "mean_longitudinal_polar_phonon_meV": 60}, "structure": {"cell": {"a": 4.84, "c": 8.588}, "sites": [["Ag", "2a", 0, 0, 0], ["Zn", "4d", 0, 0.5, 0.25], ["Ga", "2b", 0, 0, 0.5], ["O", "8i", 0.2091, 0.2091, 0.3637]], "relaxed_in": "r²SCAN", "starting_structure": "a calculated one from the Alexandria database"}, "ground_state": {"method": "r²SCAN", "program": "dft", "energy_above_hull_meV_per_atom": 79, "magnetic_order": "none"}, "notes_on_the_results": {"notes": ["ε∞ is 4.93 and ε₀ is 9.92, and 1/ε∞ − 1/ε₀, as a mean over directions, is 0.102. The longitudinal polar modes that screen most lie between 43 and 81 meV.", "Electrons, at Γ: the conductivity mass is 0.20, and α uses ⟨√m⟩² = 0.19. Summed over the polar modes, α is 0.68, and with a mean phonon of 60 meV the length √(ħ/2mω) is 18.4 Å. The polaron is bound by 40.9 meV, and its mass is 0.22.", "Holes, at a point near k = (0.34, 0, 1): the conductivity mass is 3.7, and α uses ⟨√m⟩² = 3.4. Summed over the polar modes, α is 2.95, and with a mean phonon of 59 meV the length √(ħ/2mω) is 4.3 Å. The polaron is bound by 182 meV, and its mass is 7.2. By direction and band, the masses run from about 2.2 to 8.3 or more, so one mass stands for them only roughly. So heavy a carrier, with so short a length, may really be a small polaron, which this model doesn't describe.", "Each band within 0.12 eV of an edge is calculated out to 0.4 Å⁻¹ from it, and interpolated smoothly between the calculated directions. The conductivity mass is from the carriers' mean squared speed in those bands, by Boltzmann's weights. Their kT is set to two fifths of the phonons' energy, so that a parabolic band's current would be carried at that energy.", "For the coupling and the range of masses, a band is taken as a parabola in each direction, which understates α and the polaron's mass where it flattens further out. Where it doesn't reach the phonons' energy, the parabola is fitted where it comes nearest to that, and is rough. In the coupling, a split-off band counts by its Boltzmann factor at 300 K, or is left out if it's over 0.04 eV away and flat in some direction. A polaron's mass is the conductivity mass times the factor that Feynman's whole solution gives for the ellipsoid that best fits its band.", "With so narrow a calculated gap, ε∞ and a light band's mass can be far off, and the polarons' values with them."]}, "run_times": {"this_property": ["r²SCAN DFPT Γ-point phonons, permittivity and Born charges with their ground state (8 atoms, 432 k-points, 12×12×12 k-mesh for the density and further k-points of its own for the field's response): 2.1 min on 16 vCPUs (AMD EPYC).", "r²SCAN single point with band energies, 3 runs (8 atoms, 245 k-points): from 6 s (bands at 1 k-point) to 14 s (bands at 92 k-points) on 4 vCPUs (AMD EPYC), summing to 31 s.", "Together these used 35 vCPU-minutes."]}}